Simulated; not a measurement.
{"formula": "Ca3Rh4Sn2", "space_group": "C2/m", "property": "Bader charges", "method": {"name": "r²SCAN, with Bader's analysis of the density", "program": "our DFT code", "known_error": "In our tests on over 100 crystals, our DFT code's and VASP's mean charges of an element differed by 0.01 e in the median, and by about 0.3 e at most, in perchlorates, where our DFT code's match a calculation with all the electrons."}, "notes": ["Sites are numbered by element in the order of the structure's list, and are given only where an element's atoms differ by 0.05 e or more.", "A Bader charge is not an oxidation state: in a salt it's usually smaller, and in an alloy it also counts how the atoms share the space.", "Our own script averages the atoms' charges, and gives any maximum of the density on a bond between two like atoms of a non-metal or metalloid to those atoms.", "Electrons between the atoms, as in an electride, count as an atom's unless the density has a maximum there.", "The values leave out spin–orbit coupling."], "values": {"mean_charges_e": {"Ca": 1.38, "Rh": -1.05, "Sn": 0.03}, "charges_of_unlike_sites_e": {"Ca1": 1.43, "Ca2": 1.36, "Rh1": -1.16, "Rh2": -0.94}, "mean_basin_volumes_Å3": {"Ca": 14.5, "Rh": 25.8, "Sn": 25.3}}, "structure": {"cell": {"a": 10.529, "b": 4.345, "c": 8.705, "beta": 98.22}, "sites": [["Ca", "2a", 0, 0, 0], ["Ca", "4i", 0.3707, 0, 0.6196], ["Rh", "4i", 0.0795, 0, 0.6283], ["Rh", "4i", 0.2676, 0, 0.915], ["Sn", "4i", 0.3264, 0, 0.2262]], "relaxed_in": "r²SCAN", "starting_structure": "a calculated one from the Alexandria database"}, "ground_state": {"method": "r²SCAN", "program": "our DFT code", "energy_above_hull_meV_per_atom": 86, "magnetic_order": "none"}, "run_times": {"this_property": ["Our DFT code, r²SCAN single point with Bader charges (9 atoms, 480 k-points): 13 s on 16 vCPUs (AMD EPYC)."]}}